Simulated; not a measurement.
{"formula": "WMnCo", "space_group": "Imma", "property": "altermagnetism and spin splitting", "method": {"name": "r²SCAN", "program": "The DFT code and BoltzTraP2 26.3.1", "known_error": "Its classing of a given order agreed with a second analysis for all 137 antiferromagnets in our tests, and r²SCAN overstated the largest splitting by 40% in the one metal that we set against photoemission (Yang et al., arXiv:2405.12575)."}, "notes": ["These values belong to the calculated collinear order, which may well not be the real one, and another order would have others.", "The remaining notes are on the crystal's structure and ground state.", "r²SCAN puts the magnetic metals Cr, Fe and Co too low in energy beside many of their compounds, so one that has been made can seem unstable, most of all where that element is among its competing phases.", "r²SCAN can give a metal moments that are too large, or that the real one lacks, and can choose the wrong order."], "structure": {"cell": {"a": 4.673, "b": 4.79, "c": 6.683}, "sites": [["W", "4e", 0, 0.25, 0.6281], ["Mn", "4c", 0.25, 0.25, 0.25], ["Co", "4a", 0, 0, 0]], "relaxed_in": "r²SCAN", "starting_structure": "a calculated one from the Alexandria database"}, "values": {"is_altermagnet": true, "largest_spin_moment_within_a_sphere_μB": 2.64, "wave_type": "d", "mean_splitting_in_the_top_1_eV_of_filled_states_eV": 0.123, "mean_splitting_in_the_bottom_1_eV_of_empty_states_eV": 0.15, "largest_splitting_in_those_filled_states_eV": 0.964, "largest_spin_polarisation_of_a_current_percent": null, "is_clearly_below_other_sorts_of_order": null, "best_other_order_less_best_altermagnet_meV_per_magnetic_atom": 130}, "ground_state": {"method": "r²SCAN", "program": "dft", "energy_above_hull_meV_per_atom": 188, "magnetic_order": "antiferromagnetic"}, "notes_on_the_results": {"notes": ["In the calculated order, spins are opposed in all of the Mn–Mn pairs at 2.34 Å. The real crystal's pattern can be another.", "It is an altermagnet, of d-wave type. No translation or inversion takes one spin's atoms to the other's, but a twofold rotation does. So the two spins' bands are split, with a sign that changes across two surfaces through Γ. Of the orders that were searched, the best that isn't an altermagnet lies 130 meV per Mn higher. That compares the best order of each sort on the structure and k-points of the search's rougher runs, and so leaves out what each gains by relaxing. An order that alternates from cell to cell is no altermagnet. For each of the 4 distinct ways to double the cell, the one that is most like this order was also run, with no atom moved from this order's own relaxed structure. The lowest of those, which alternates across the (011) planes, lies 140 meV per Mn higher. The energy that is given for the best other order counts the lowest of the doubled cells too.", "The splittings leave out spin–orbit coupling, and are between each band and the same band of the other spin at its k-point. A mean splitting is over a mesh of 1,009 k-points that is skewed to keep off the planes where symmetry allows no splitting. The largest splitting found in the top 1 eV of the filled states is 0.96 eV, between −0.29 and +0.67 eV from the Fermi level, at a point near k = (0.21, 0, 0.5). Bands are paired in order of energy, which understates a splitting where they cross. By BoltzTraP2, at 300 K and with one relaxation time for both spins, a current is polarised by 1% at most, which is less than the k-mesh resolves. Here k is in the reciprocal axes of the conventional cell.", "The remaining notes are on the crystal's structure and ground state.", "The crystal's relaxation began in space group Ima2 with 6 atoms in the primitive cell, and ended within 0.03 Å of the higher symmetry of space group Imma."]}, "run_times": {"this_property": ["r²SCAN single point with band energies (6 atoms, 1,152 k-points, bands at 504 k-points, spin-polarised): 23 s on 16 vCPUs (Intel Xeon).", "BoltzTraP2, band interpolation and Boltzmann transport for one spin (6 atoms, 6 bands, 744 irreducible k-points): 4 s on 16 vCPUs (AMD EPYC).", "r²SCAN single point, 2 runs (spin-polarised): 35 s (6 atoms, 8×8×8 k-mesh) and 36 s (12 atoms, 256 k-points) on 4 vCPUs (Intel Xeon).", "r²SCAN single point, 3 runs (12 atoms, 256 k-points, spin-polarised): 32 to 38 s each on 16 vCPUs (Intel Xeon), summing to 1.8 min.", "Together these used 40 vCPU-minutes."]}}